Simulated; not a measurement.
{"material": "Mo₂C on Ge(110)", "family": "metallic compounds on silicon and germanium", "design": {"semiconductor": "Ge", "face": "(110)", "contact": "Mo2C"}, "name": "Mo₂C on Ge(110)", "semiconductor": "Ge", "semiconductor_face": "(110)", "contact": "Mo2C", "contact_structure": "ζ-Fe₂N type", "contact_space_group": "Pbcn", "spin": "none, so any magnetic order is left out", "terminating_element": null, "segregated_element": null, "method": "Periodic cells of alternating semiconductor and contact, each with two interfaces and its own orientation of the contact, which takes the strain. The learned potential PET-MAD chose each cell's endings and arrangement. Our DFT code then relaxed all but the semiconductor's middle in r²SCAN (PAW, 480 eV). A barrier joins r²SCAN's Fermi level to the bulk's HSE06 band edges through the electrostatic potential in that middle, with spin–orbit coupling in the valence edge. It and the interface energy are means of the cell's two interfaces. The interface energy is against the bulk semiconductor and the strained contact, whose strain energy is the learned potential's, at the chemical potentials given, which are in the middle of any range that is left free, and against the pure element for any added atoms. That with no reservoir has each cell at the potentials that favour it least, of those that the two crystals allow. A relaxation has settled once its forces are under 0.12 eV/Å and the next step promises under 0.03 eV, or once they are under 0.35 eV/Å and two steps have gained under 0.03 eV.", "check_against_measurements": {"summary": "This method failed its comparison with measurements on such contacts. Against published barriers of 12 compound contacts on Si and Ge, half of them sputtered nitrides and most with one reading, it was 0.30 eV off (root mean square). The difference between two contacts was 0.36 eV off, which is worse than the 0.26 eV of predicting none, and had the right sign in only 7 of 18 pairs that differ by 0.2 eV or more. Three of the nitrides, including the worst miss, had an amorphous layer at the interface, which the calculation lacks, but it fails without them too. SiGe and interface energies are unchecked. So these values are this method's, and aren't known to be a real contact's.", "properties": {}}, "known_limit": "In the comparison with measurements, six of the seven contacts on Ge whose electron barriers were calculated under 0.35 eV measure 0.49 to 0.60 eV. So a low calculated electron barrier on Ge, or a high one for holes, is probably not a real contact's.", "notes": ["every interface is clean and at 0 K; the search lets the outer 3 to 4 Å of each crystal mix, which for a reactive metal can take up most or all of the contact, as that may be only 11 Å thick", "the search is short and can miss the lowest arrangement, and the barriers have no image lowering or band bending", "the k-mesh is shifted to leave out the zone's centre, so states at a band's very edge aren't sampled; a negative barrier means that the Fermi level lies in the band, and its size is rough", "VASP supplied the band edges' small steps from the k-mesh to the true extrema, and the spin–orbit shift"], "electron_barrier_eV": 0.46, "hole_barrier_eV": 0.19, "hse06_band_gap_eV": 0.65, "interface_energy_J_per_m2": 1.56, "interface_energy_with_no_reservoir_J_per_m2": 1.7, "values_are": "means over the cells", "cells_without_a_result": 0, "barrier_standard_error_eV": 0.1, "barrier_standard_error_is": "from the 0.14 eV by which such a contact's cells usually scatter", "chemical_potentials_against_the_elements_eV": {"Ge": 0.0, "Mo": -0.13, "C": -0.26}, "cells": [{"contact_face": "(100)", "contact_strains_percent": [2.7, -6.2], "area_angstrom2": 91.1, "formula": "C30Ge114Mo72", "electron_barrier_eV": 0.36, "hole_barrier_eV": 0.29, "interface_energy_J_per_m2": 1.53, "k_mesh": [6, 2, 1], "largest_force_eV_per_angstrom": 0.079, "relaxation_settled": true, "thickest_mixed_layer_angstrom": 0.0, "contact_atoms": 102, "contact_atoms_over_3.6_angstrom_from_the_semiconductors": 67, "structure_from_the_learned_potential": {"lattice_angstrom": [[0.0, 5.676, 0.0], [-16.053, 0.0, 0.0], [0.458, -2.122, 42.667]], "species": ["Mo", "Mo", "Mo", "Mo", "Mo", "Mo", "Mo", "Mo", "Mo", "Mo", "Mo", "Mo", "C", "C", "C", "C", "C", "C", "Mo", "Mo", "Mo", "Mo", "Mo", "Mo", "Mo", "Mo", "Mo", "Mo", "Mo", "Mo", "Ge", "Ge", "Ge", "Ge", "Ge", "Ge", "Ge", "Ge", "Ge", "Ge", "Ge", "Ge", "Ge", "Ge", "Ge", "Ge", "Ge", "Ge", "Ge", "Ge", "Ge", "Ge", "Ge", "Ge", "Ge", "Ge", "Ge", "Ge", "Ge", "Ge", "Ge", "Ge", "Ge", "Ge", "Ge", "Ge", "Ge", "Ge", "Ge", "Ge", "Ge", "Ge", "Ge", "Ge", "Ge", "Ge", "Ge", "Ge", "Ge", "Ge", "Ge", "Ge", "Ge", "Ge", "Ge", "Ge", "Ge", "Ge", "Ge", "Ge", "Ge", "Ge", "Ge", "Ge", "Ge", "Ge", "Ge", "Ge", "Ge", "Ge", "Ge", "Ge", "Ge", "Ge", "Ge", "Ge", "Ge", "Ge", "Ge", "Ge", "Ge", "Ge", "Ge", "Ge", "Ge", "Ge", "Ge", "Ge", "Ge", "Ge", "Ge", "Ge", "Ge", "Ge", "Ge", "Ge", "Ge", "Ge", "Ge", "Ge", "Ge", "Ge", "Ge", "Ge", "Ge", "Ge", "Ge", "Ge", "Ge", "Ge", "Ge", "Ge", "Ge", "Ge", "Mo", "Mo", "Mo", "Mo", "Mo", "Mo", "Mo", "Mo", "Mo", "Mo", "Mo", "Mo", "C", "C", "C", "C", "C", "C", "Mo", "Mo", "Mo", "Mo", "Mo", "Mo", "Mo", "Mo", "Mo", "Mo", "Mo", "Mo", "C", "C", "C", "C", "C", "C", "Mo", "Mo", "Mo", "Mo", "Mo", "Mo", "Mo", "Mo", "Mo", "Mo", "Mo", "Mo", "C", "C", "C", "C", "C", "C", "Mo", "Mo", "Mo", "Mo", "Mo", "Mo", "Mo", "Mo", "Mo", "Mo", "Mo", "Mo", "C", "C", "C", "C", "C", "C"], "cartesian_positions_angstrom": [[-10.194, 3.31, -16.624], [-2.189, 4.746, -16.688], [-7.5, 4.721, -16.646], [-4.806, 3.33, -16.654], [-15.568, 0.534, -16.683], [-4.855, 0.501, -16.684], [-15.538, 3.355, -16.55], [-12.919, 1.961, -16.622], [-12.834, 4.79, -16.527], [-7.53, 1.869, -16.614], [-2.158, 1.906, -16.609], [-10.218, 0.446, -16.561], [-6.518, 3.32, -15.476], [-3.933, 4.771, -15.472], [-9.183, 4.692, -15.382], [-1.283, 3.399, -15.38], [-14.674, 4.842, -15.371], [-11.936, 3.264, -15.29], [-0.538, 5.132, -14.372], [-5.617, 1.769, -14.386], [-11.388, 1.422, -14.366], [-3.064, 0.612, -14.322], [-8.395, 0.608, -14.258], [-3.052, 3.334, -14.229], [-14.032, 0.775, -14.219], [-8.148, 3.277, -14.172], [-5.646, 4.766, -14.192], [-13.682, 3.582, -14.104], [-10.726, 4.287, -14.056], [-0.333, 2.113, -14.058], [-12.414, 5.35, -12.552], [-9.867, 2.258, -12.542], [-3.811, 4.874, -12.268], [-2.118, 1.893, -12.254], [-7.684, 4.971, -12.235], [-15.748, 4.239, -12.217], [-6.178, 2.921, -12.219], [-14.433, 2.167, -12.101], [-10.037, 1.516, -10.177], [-12.04, 0.05, -10.124], [-6.007, 1.584, -10.068], [-16.01, 5.485, -10.009], [-4.05, 0.033, -9.991], [-8.009, 0.132, -9.982], [-1.959, 1.262, -9.94], [-14.089, 1.339, -9.871], [-12.019, 4.283, -8.092], [-10.03, 2.836, -8.083], [-8.028, 4.282, -8.042], [-2.01, 2.815, -8.038], [-4.026, 4.249, -8.025], [-6.028, 2.874, -7.998], [-14.034, 2.858, -7.986], [-0.005, 4.193, -7.968], [-14.047, 1.419, -6.02], [-10.033, 1.419, -6.02], [-6.02, 1.419, -6.02], [-2.007, 1.419, -6.02], [-12.04, 0.0, -6.02], [-8.027, 0.0, -6.02], [-4.013, 0.0, -6.02], [0.0, 0.0, -6.02], [-12.04, 4.257, -4.013], [-8.027, 4.257, -4.013], [-4.013, 4.257, -4.013], [0.0, 4.257, -4.013], [-10.033, 2.838, -4.013], [-6.02, 2.838, -4.013], [-2.007, 2.838, -4.013], [-14.047, 2.838, -4.013], [-10.033, 1.419, -2.007], [-6.02, 1.419, -2.007], [-2.007, 1.419, -2.007], [-14.047, 1.419, -2.007], [-8.027, 0.0, -2.007], [-4.013, 0.0, -2.007], [0.0, 0.0, -2.007], [-12.04, 0.0, -2.007], [-8.027, 4.257, 0.0], [-4.013, 4.257, 0.0], [0.0, 4.257, 0.0], [-12.04, 4.257, 0.0], [-6.02, 2.838, 0.0], [-2.007, 2.838, 0.0], [-14.047, 2.838, 0.0], [-10.033, 2.838, 0.0], [-6.02, 1.419, 2.007], [-2.007, 1.419, 2.007], [-14.047, 1.419, 2.007], [-10.033, 1.419, 2.007], [-4.013, 0.0, 2.007], [0.0, 0.0, 2.007], [-12.04, 0.0, 2.007], [-8.027, 0.0, 2.007], [-4.013, 4.257, 4.013], [0.0, 4.257, 4.013], [-12.04, 4.257, 4.013], [-8.027, 4.257, 4.013], [-2.007, 2.838, 4.013], [-14.047, 2.838, 4.013], [-10.033, 2.838, 4.013], [-6.02, 2.838, 4.013], [-2.007, 1.419, 6.02], [-14.047, 1.419, 6.02], [-10.033, 1.419, 6.02], [-6.02, 1.419, 6.02], [0.0, 0.0, 6.02], [-12.04, 0.0, 6.02], [-8.027, 0.0, 6.02], [-4.013, 0.0, 6.02], [-1.991, 2.874, 7.992], [-4.033, 4.225, 7.995], [-12.053, 4.238, 8.032], [-10.019, 2.838, 8.042], [-16.037, 4.284, 8.041], [-14.063, 2.82, 8.046], [-6.047, 2.814, 8.056], [-8.024, 4.291, 8.078], [-3.97, 0.013, 9.941], [-2.018, 1.427, 9.952], [-12.077, 0.029, 10.006], [-10.058, 1.371, 10.024], [-0.033, 0.027, 10.063], [-5.979, 1.378, 10.076], [-14.066, 1.438, 10.091], [-8.023, 5.674, 10.146], [-10.174, 2.828, 11.957], [-3.921, 4.35, 11.954], [-0.098, 4.18, 11.995], [-2.074, 2.722, 12.005], [-5.89, 2.902, 12.009], [-8.053, 4.048, 12.017], [-14.028, 2.987, 12.011], [-12.035, 4.459, 12.098], [-7.909, 1.298, 14.235], [-3.738, 5.261, 14.254], [-2.302, 1.637, 14.273], [-10.694, 2.265, 14.332], [-10.904, 5.34, 14.343], [-14.095, 2.341, 14.346], [-0.337, 4.723, 14.362], [-13.685, 5.444, 14.383], [-5.398, 2.592, 14.393], [-8.039, 4.338, 14.441], [-1.768, 5.51, 16.238], [-9.804, 3.999, 16.288], [-4.386, 1.254, 16.27], [-12.398, 2.556, 16.32], [-7.084, 2.681, 16.34], [-1.633, 2.816, 16.35], [-14.971, 4.043, 16.352], [-15.044, 1.093, 16.393], [-4.423, 4.169, 16.398], [-9.687, 1.073, 16.44], [-7.061, 5.453, 16.485], [-12.324, 5.243, 16.558], [-3.428, 2.676, 17.467], [-0.801, 1.221, 17.465], [-8.836, 2.645, 17.555], [-11.485, 1.181, 17.57], [-6.115, 1.255, 17.544], [-14.148, 2.572, 17.566], [-7.888, 4.116, 18.715], [-15.919, 5.421, 18.694], [-5.188, 5.467, 18.717], [-2.538, 4.094, 18.725], [-13.223, 4.026, 18.754], [-10.548, 5.431, 18.807], [-2.542, 1.229, 18.691], [-13.235, 1.182, 18.774], [-15.931, 2.613, 18.735], [-5.188, 2.649, 18.742], [-10.569, 2.612, 18.78], [-7.892, 1.246, 18.776], [-3.462, 5.489, 19.954], [-8.814, 5.475, 20.005], [-14.186, 5.439, 19.963], [-0.797, 4.053, 19.951], [-6.148, 4.064, 19.948], [-11.495, 4.032, 20.016], [-1.726, 2.612, 21.129], [-7.073, 2.625, 21.172], [-12.438, 2.592, 21.183], [-4.399, 1.247, 21.139], [-9.763, 1.238, 21.188], [-15.105, 1.224, 21.148], [-4.409, 4.083, 21.177], [-9.757, 4.071, 21.24], [-15.131, 4.068, 21.198], [-1.732, 5.456, 21.174], [-7.084, 5.439, 21.21], [-12.444, 5.442, 21.217], [-3.461, 2.634, 22.366], [-8.82, 2.621, 22.421], [-14.178, 2.631, 22.39], [-0.789, 1.226, 22.368], [-6.146, 1.217, 22.384], [-11.498, 1.206, 22.423], [-15.902, 5.468, 23.568], [-5.194, 5.453, 23.562], [-10.559, 5.432, 23.622], [-2.52, 4.076, 23.556], [-7.871, 4.074, 23.586], [-13.246, 4.07, 23.618], [-2.517, 1.234, 23.596], [-7.884, 1.224, 23.651], [-13.23, 1.262, 23.648], [-15.905, 2.621, 23.62], [-5.199, 2.618, 23.594], [-10.554, 2.579, 23.687], [-3.44, 5.466, 24.791], [-8.83, 5.433, 24.851], [-14.189, 5.514, 24.803], [-0.802, 4.071, 24.784], [-6.143, 4.052, 24.792], [-11.514, 4.051, 24.845]]}, "structure_relaxed_in_r2scan": {"lattice_angstrom": [[0.0, 5.676, 0.0], [-16.053, 0.0, 0.0], [0.459, -2.102, 42.599]], "species": ["Mo", "Mo", "Mo", "Mo", "Mo", "Mo", "Mo", "Mo", "Mo", "Mo", "Mo", "Mo", "C", "C", "C", "C", "C", "C", "Mo", "Mo", "Mo", "Mo", "Mo", "Mo", "Mo", "Mo", "Mo", "Mo", "Mo", "Mo", "Ge", "Ge", "Ge", "Ge", "Ge", "Ge", "Ge", "Ge", "Ge", "Ge", "Ge", "Ge", "Ge", "Ge", "Ge", "Ge", "Ge", "Ge", "Ge", "Ge", "Ge", "Ge", "Ge", "Ge", "Ge", "Ge", "Ge", "Ge", "Ge", "Ge", "Ge", "Ge", "Ge", "Ge", "Ge", "Ge", "Ge", "Ge", "Ge", "Ge", "Ge", "Ge", "Ge", "Ge", "Ge", "Ge", "Ge", "Ge", "Ge", "Ge", "Ge", "Ge", "Ge", "Ge", "Ge", "Ge", "Ge", "Ge", "Ge", "Ge", "Ge", "Ge", "Ge", "Ge", "Ge", "Ge", "Ge", "Ge", "Ge", "Ge", "Ge", "Ge", "Ge", "Ge", "Ge", "Ge", "Ge", "Ge", "Ge", "Ge", "Ge", "Ge", "Ge", "Ge", "Ge", "Ge", "Ge", "Ge", "Ge", "Ge", "Ge", "Ge", "Ge", "Ge", "Ge", "Ge", "Ge", "Ge", "Ge", "Ge", "Ge", "Ge", "Ge", "Ge", "Ge", "Ge", "Ge", "Ge", "Ge", "Ge", "Ge", "Ge", "Ge", "Ge", "Mo", "Mo", "Mo", "Mo", "Mo", "Mo", "Mo", "Mo", "Mo", "Mo", "Mo", "Mo", "C", "C", "C", "C", "C", "C", "Mo", "Mo", "Mo", "Mo", "Mo", "Mo", "Mo", "Mo", "Mo", "Mo", "Mo", "Mo", "C", "C", "C", "C", "C", "C", "Mo", "Mo", "Mo", "Mo", "Mo", "Mo", "Mo", "Mo", "Mo", "Mo", "Mo", "Mo", "C", "C", "C", "C", "C", "C", "Mo", "Mo", "Mo", "Mo", "Mo", "Mo", "Mo", "Mo", "Mo", "Mo", "Mo", "Mo", "C", "C", "C", "C", "C", "C"], "cartesian_positions_angstrom": [[-10.226, 3.346, -16.633], [-2.212, 4.709, -16.699], [-7.508, 4.68, -16.659], [-4.843, 3.322, -16.649], [-15.553, 0.529, -16.65], [-4.841, 0.483, -16.659], [-15.578, 3.359, -16.554], [-12.885, 1.899, -16.542], [-12.858, 4.741, -16.579], [-7.501, 1.836, -16.567], [-2.146, 1.858, -16.572], [-10.195, 0.48, -16.483], [-6.537, 3.331, -15.424], [-3.931, 4.737, -15.437], [-9.156, 4.678, -15.381], [-1.27, 3.37, -15.361], [-14.663, 4.822, -15.355], [-11.938, 3.277, -15.268], [-0.548, 5.084, -14.388], [-5.741, 1.712, -14.4], [-11.345, 1.451, -14.313], [-3.078, 0.588, -14.293], [-8.389, 0.62, -14.247], [-3.025, 3.322, -14.222], [-14.004, 0.798, -14.246], [-8.182, 3.304, -14.12], [-5.592, 4.698, -14.133], [-13.659, 3.596, -14.088], [-10.738, 4.333, -14.054], [-0.334, 2.087, -14.013], [-12.444, 5.312, -12.498], [-9.862, 2.303, -12.465], [-3.771, 4.812, -12.235], [-2.236, 1.934, -12.25], [-7.584, 4.979, -12.224], [-15.757, 4.235, -12.21], [-6.192, 2.834, -12.19], [-14.471, 2.128, -12.111], [-10.034, 1.492, -10.128], [-12.056, 0.062, -10.097], [-6.005, 1.554, -10.024], [-16.016, 5.491, -10.006], [-4.034, 0.005, -9.976], [-8.001, 0.109, -9.976], [-1.968, 1.282, -9.953], [-14.103, 1.358, -9.867], [-12.03, 4.28, -8.085], [-10.033, 2.846, -8.066], [-8.026, 4.274, -8.03], [-2.007, 2.814, -8.028], [-4.026, 4.238, -8.005], [-6.025, 2.873, -7.984], [-14.05, 2.87, -7.976], [-0.016, 4.202, -7.966], [-14.047, 1.419, -6.02], [-10.033, 1.419, -6.02], [-6.02, 1.419, -6.02], [-2.007, 1.419, -6.02], [-12.04, 0.0, -6.02], [-8.027, 0.0, -6.02], [-4.013, 0.0, -6.02], [0.0, 0.0, -6.02], [-12.04, 4.257, -4.013], [-8.027, 4.257, -4.013], [-4.013, 4.257, -4.013], [0.0, 4.257, -4.013], [-10.033, 2.838, -4.013], [-6.02, 2.838, -4.013], [-2.007, 2.838, -4.013], [-14.047, 2.838, -4.013], [-10.033, 1.419, -2.007], [-6.02, 1.419, -2.007], [-2.007, 1.419, -2.007], [-14.047, 1.419, -2.007], [-8.027, 0.0, -2.007], [-4.013, 0.0, -2.007], [0.0, 0.0, -2.007], [-12.04, 0.0, -2.007], [-8.027, 4.257, 0.0], [-4.013, 4.257, 0.0], [0.0, 4.257, 0.0], [-12.04, 4.257, 0.0], [-6.02, 2.838, 0.0], [-2.007, 2.838, 0.0], [-14.047, 2.838, 0.0], [-10.033, 2.838, 0.0], [-6.02, 1.419, 2.007], [-2.007, 1.419, 2.007], [-14.047, 1.419, 2.007], [-10.033, 1.419, 2.007], [-4.013, 0.0, 2.007], [0.0, 0.0, 2.007], [-12.04, 0.0, 2.007], [-8.027, 0.0, 2.007], [-4.013, 4.257, 4.013], [0.0, 4.257, 4.013], [-12.04, 4.257, 4.013], [-8.027, 4.257, 4.013], [-2.007, 2.838, 4.013], [-14.047, 2.838, 4.013], [-10.033, 2.838, 4.013], [-6.02, 2.838, 4.013], [-2.007, 1.419, 6.02], [-14.047, 1.419, 6.02], [-10.033, 1.419, 6.02], [-6.02, 1.419, 6.02], [0.0, 0.0, 6.02], [-12.04, 0.0, 6.02], [-8.027, 0.0, 6.02], [-4.013, 0.0, 6.02], [-1.976, 2.88, 7.98], [-4.023, 4.216, 7.982], [-12.048, 4.23, 8.025], [-10.002, 2.854, 8.025], [-16.027, 4.286, 8.039], [-14.061, 2.82, 8.04], [-6.034, 2.814, 8.042], [-8.002, 4.284, 8.06], [-3.96, 0.015, 9.911], [-2.011, 1.422, 9.92], [-12.05, 0.054, 9.964], [-10.017, 1.36, 9.968], [-0.03, 0.024, 10.065], [-5.964, 1.381, 10.053], [-14.055, 1.442, 10.081], [-7.997, 5.658, 10.122], [-10.122, 2.766, 11.921], [-3.914, 4.367, 11.925], [-0.101, 4.179, 12.01], [-2.081, 2.707, 11.966], [-5.875, 2.9, 11.977], [-8.04, 4.039, 11.99], [-13.994, 3.016, 11.997], [-11.924, 4.4, 11.979], [-7.938, 1.328, 14.222], [-3.852, 5.287, 14.235], [-2.275, 1.637, 14.226], [-10.716, 2.273, 14.28], [-11.162, 5.164, 14.331], [-14.035, 2.311, 14.304], [-0.461, 4.581, 14.397], [-13.889, 5.364, 14.341], [-5.394, 2.665, 14.366], [-8.028, 4.421, 14.39], [-1.833, 5.532, 16.199], [-9.796, 4.045, 16.282], [-4.403, 1.318, 16.198], [-12.424, 2.61, 16.286], [-7.121, 2.672, 16.294], [-1.638, 2.782, 16.329], [-15.022, 4.072, 16.412], [-15.056, 1.144, 16.335], [-4.387, 4.191, 16.426], [-9.76, 1.143, 16.342], [-7.081, 5.455, 16.496], [-12.42, 5.351, 16.56], [-3.448, 2.648, 17.46], [-0.812, 1.219, 17.435], [-8.864, 2.633, 17.508], [-11.5, 1.25, 17.539], [-6.127, 1.292, 17.492], [-14.166, 2.575, 17.536], [-7.92, 4.13, 18.657], [-15.942, 5.435, 18.653], [-5.233, 5.474, 18.672], [-2.574, 4.106, 18.692], [-13.261, 4.054, 18.729], [-10.6, 5.426, 18.737], [-2.522, 1.254, 18.686], [-13.24, 1.225, 18.771], [-15.933, 2.6, 18.746], [-5.191, 2.643, 18.723], [-10.557, 2.613, 18.762], [-7.896, 1.266, 18.758], [-3.472, 5.497, 19.912], [-8.832, 5.476, 19.942], [-14.206, 5.461, 19.927], [-0.807, 4.07, 19.91], [-6.155, 4.076, 19.904], [-11.503, 4.056, 19.975], [-1.727, 2.618, 21.096], [-7.071, 2.634, 21.112], [-12.418, 2.615, 21.146], [-4.406, 1.251, 21.098], [-9.759, 1.25, 21.129], [-15.117, 1.263, 21.102], [-4.425, 4.093, 21.136], [-9.763, 4.085, 21.195], [-15.131, 4.083, 21.161], [-1.733, 5.469, 21.129], [-7.089, 5.466, 21.155], [-12.456, 5.468, 21.166], [-3.463, 2.638, 22.324], [-8.814, 2.63, 22.372], [-14.17, 2.634, 22.364], [-0.794, 1.232, 22.34], [-6.154, 1.234, 22.348], [-11.493, 1.223, 22.393], [-15.877, 5.476, 23.535], [-5.194, 5.467, 23.535], [-10.562, 5.435, 23.573], [-2.519, 4.079, 23.529], [-7.882, 4.103, 23.538], [-13.246, 4.102, 23.564], [-2.535, 1.245, 23.573], [-7.894, 1.241, 23.609], [-13.226, 1.283, 23.643], [-15.908, 2.613, 23.585], [-5.199, 2.631, 23.542], [-10.553, 2.599, 23.642], [-3.442, 5.47, 24.759], [-8.826, 5.448, 24.823], [-14.167, 5.531, 24.796], [-0.796, 4.091, 24.732], [-6.148, 4.05, 24.738], [-11.499, 4.061, 24.816]]}}, {"contact_face": "(001)", "contact_strains_percent": [6.2, -6.2], "area_angstrom2": 113.9, "formula": "C40Ge144Mo96", "electron_barrier_eV": 0.56, "hole_barrier_eV": 0.1, "interface_energy_J_per_m2": 1.58, "k_mesh": [6, 2, 1], "largest_force_eV_per_angstrom": 0.115, "relaxation_settled": true, "thickest_mixed_layer_angstrom": 0.0, "contact_atoms": 136, "contact_atoms_over_3.6_angstrom_from_the_semiconductors": 94, "structure_from_the_learned_potential": {"lattice_angstrom": [[0.0, 5.676, 0.0], [-20.067, 0.0, 0.0], [4.546, 0.059, 43.851]], "species": ["Mo", "Mo", "Mo", "Mo", "Mo", "Mo", "Mo", "Mo", "C", "C", "C", "C", "C", "C", "C", "C", "Mo", "Mo", "Mo", "Mo", "Mo", "Mo", "Mo", "Mo", "Mo", "Mo", "Mo", "Mo", "Mo", "Mo", "Mo", "Mo", "Ge", "Ge", "Ge", "Ge", "Ge", "Ge", "Ge", "Ge", "Ge", "Ge", "Ge", "Ge", "Ge", "Ge", "Ge", "Ge", "Ge", "Ge", "Ge", "Ge", "Ge", "Ge", "Ge", "Ge", "Ge", "Ge", "Ge", "Ge", "Ge", "Ge", "Ge", "Ge", "Ge", "Ge", "Ge", "Ge", "Ge", "Ge", "Ge", "Ge", "Ge", "Ge", "Ge", "Ge", "Ge", "Ge", "Ge", "Ge", "Ge", "Ge", "Ge", "Ge", "Ge", "Ge", "Ge", "Ge", "Ge", "Ge", "Ge", "Ge", "Ge", "Ge", "Ge", "Ge", "Ge", "Ge", "Ge", "Ge", "Ge", "Ge", "Ge", "Ge", "Ge", "Ge", "Ge", "Ge", "Ge", "Ge", "Ge", "Ge", "Ge", "Ge", "Ge", "Ge", "Ge", "Ge", "Ge", "Ge", "Ge", "Ge", "Ge", "Ge", "Ge", "Ge", "Ge", "Ge", "Ge", "Ge", "Ge", "Ge", "Ge", "Ge", "Ge", "Ge", "Ge", "Ge", "Ge", "Ge", "Ge", "Ge", "Ge", "Ge", "Ge", "Ge", "Ge", "Ge", "Ge", "Ge", "Ge", "Ge", "Ge", "Ge", "Ge", "Ge", "Ge", "Ge", "Ge", "Ge", "Ge", "Ge", "Ge", "Ge", "Ge", "Ge", "Ge", "Ge", "Ge", "Ge", "Ge", "Ge", "Ge", "Ge", "Ge", "Ge", "Mo", "Mo", "Mo", "Mo", "Mo", "Mo", "Mo", "Mo", "Mo", "Mo", "Mo", "Mo", "Mo", "Mo", "Mo", "Mo", "C", "C", "C", "C", "C", "C", "C", "C", "Mo", "Mo", "Mo", "Mo", "Mo", "Mo", "Mo", "Mo", "Mo", "Mo", "Mo", "Mo", "Mo", "Mo", "Mo", "Mo", "C", "C", "C", "C", "C", "C", "C", "C", "Mo", "Mo", "Mo", "Mo", "Mo", "Mo", "Mo", "Mo", "Mo", "Mo", "Mo", "Mo", "Mo", "Mo", "Mo", "Mo", "C", "C", "C", "C", "C", "C", "C", "C", "Mo", "Mo", "Mo", "Mo", "Mo", "Mo", "Mo", "Mo", "Mo", "Mo", "Mo", "Mo", "Mo", "Mo", "Mo", "Mo", "C", "C", "C", "C", "C", "C", "C", "C", "Mo", "Mo", "Mo", "Mo", "Mo", "Mo", "Mo", "Mo"], "cartesian_positions_angstrom": [[-15.024, 2.166, -16.644], [-5.01, 2.08, -16.625], [-15.065, 4.999, -16.648], [-5.025, 4.918, -16.624], [-10.031, 2.148, -16.566], [-20.053, 2.103, -16.558], [-10.046, 4.992, -16.568], [0.014, 4.931, -16.551], [-16.253, 3.563, -15.67], [-13.846, 0.724, -15.667], [-6.233, 3.496, -15.663], [-1.256, 3.526, -15.647], [-3.812, 0.654, -15.658], [-11.297, 3.539, -15.656], [-8.787, 0.728, -15.644], [-18.807, 0.666, -15.641], [-7.463, 4.971, -14.871], [-17.472, 2.071, -14.871], [-2.587, 2.128, -14.851], [-12.651, 4.901, -14.85], [-2.477, 4.978, -14.784], [-12.483, 2.051, -14.789], [-17.548, 4.928, -14.773], [-7.496, 2.108, -14.771], [-5.159, 0.599, -14.085], [-15.177, 0.811, -14.09], [-4.88, 3.428, -14.079], [-14.927, 3.65, -14.076], [-20.058, 3.419, -13.984], [-10.031, 3.676, -13.992], [0.003, 0.685, -13.966], [-10.04, 0.741, -13.969], [-8.26, 5.094, -12.467], [-18.285, 2.022, -12.468], [-11.797, 5.038, -12.469], [-1.769, 2.11, -12.456], [-8.636, 2.323, -12.3], [-18.666, 4.783, -12.29], [-1.384, 4.808, -12.276], [-13.986, 2.166, -12.262], [-3.962, 4.917, -12.256], [-16.108, 4.868, -12.254], [-6.082, 2.229, -12.25], [-11.421, 2.335, -12.263], [-10.034, 1.565, -10.077], [-20.064, 5.537, -10.08], [-1.943, 1.442, -10.036], [-8.08, 0.008, -10.035], [-11.977, 5.66, -10.038], [-18.108, 1.417, -10.037], [-16.07, 0.036, -9.969], [-14.027, 1.346, -9.97], [-3.99, 0.074, -9.97], [-6.038, 1.38, -9.968], [-8.038, 4.249, -8.039], [-18.07, 2.845, -8.037], [-14.038, 2.841, -8.031], [-12.032, 4.24, -8.035], [-1.998, 2.856, -8.032], [-4.003, 4.255, -8.031], [-16.061, 4.236, -8.023], [-6.027, 2.859, -8.024], [-10.035, 2.851, -8.004], [0.0, 4.245, -8.007], [-14.047, 1.419, -6.02], [-10.033, 1.419, -6.02], [-6.02, 1.419, -6.02], [-2.007, 1.419, -6.02], [-18.06, 1.419, -6.02], [-12.04, 0.0, -6.02], [-8.027, 0.0, -6.02], [-4.013, 0.0, -6.02], [0.0, 0.0, -6.02], [-16.053, 0.0, -6.02], [-12.04, 4.257, -4.013], [-8.027, 4.257, -4.013], [-4.013, 4.257, -4.013], [0.0, 4.257, -4.013], [-16.053, 4.257, -4.013], [-10.033, 2.838, -4.013], [-6.02, 2.838, -4.013], [-2.007, 2.838, -4.013], [-18.06, 2.838, -4.013], [-14.047, 2.838, -4.013], [-10.033, 1.419, -2.007], [-6.02, 1.419, -2.007], [-2.007, 1.419, -2.007], [-18.06, 1.419, -2.007], [-14.047, 1.419, -2.007], [-8.027, 0.0, -2.007], [-4.013, 0.0, -2.007], [0.0, 0.0, -2.007], [-16.053, 0.0, -2.007], [-12.04, 0.0, -2.007], [-8.027, 4.257, 0.0], [-4.013, 4.257, 0.0], [0.0, 4.257, 0.0], [-16.053, 4.257, 0.0], [-12.04, 4.257, 0.0], [-6.02, 2.838, 0.0], [-2.007, 2.838, 0.0], [-18.06, 2.838, 0.0], [-14.047, 2.838, 0.0], [-10.033, 2.838, 0.0], [-6.02, 1.419, 2.007], [-2.007, 1.419, 2.007], [-18.06, 1.419, 2.007], [-14.047, 1.419, 2.007], [-10.033, 1.419, 2.007], [-4.013, 0.0, 2.007], [0.0, 0.0, 2.007], [-16.053, 0.0, 2.007], [-12.04, 0.0, 2.007], [-8.027, 0.0, 2.007], [-4.013, 4.257, 4.013], [0.0, 4.257, 4.013], [-16.053, 4.257, 4.013], [-12.04, 4.257, 4.013], [-8.027, 4.257, 4.013], [-2.007, 2.838, 4.013], [-18.06, 2.838, 4.013], [-14.047, 2.838, 4.013], [-10.033, 2.838, 4.013], [-6.02, 2.838, 4.013], [-2.007, 1.419, 6.02], [-18.06, 1.419, 6.02], [-14.047, 1.419, 6.02], [-10.033, 1.419, 6.02], [-6.02, 1.419, 6.02], [0.0, 0.0, 6.02], [-16.053, 0.0, 6.02], [-12.04, 0.0, 6.02], [-8.027, 0.0, 6.02], [-4.013, 0.0, 6.02], [-1.986, 2.837, 8.007], [-4.024, 4.237, 8.017], [-8.04, 4.248, 8.024], [-18.064, 2.84, 8.032], [-14.039, 2.844, 8.039], [-6.036, 2.831, 8.036], [-12.046, 4.283, 8.05], [-16.049, 4.265, 8.053], [-10.054, 2.833, 8.051], [-20.052, 4.278, 8.071], [-1.992, 1.315, 9.927], [-4.062, 0.021, 9.989], [-8.045, 5.69, 10.009], [-16.052, 0.067, 10.038], [-18.064, 1.429, 10.044], [-6.057, 1.428, 10.059], [-14.056, 1.461, 10.076], [-10.046, 1.396, 10.064], [-12.06, 0.01, 10.085], [-20.027, 5.618, 10.164], [-2.032, 2.853, 11.768], [-4.022, 4.251, 11.944], [-12.023, 4.184, 12.032], [-6.072, 2.884, 12.052], [-14.098, 2.922, 12.057], [-17.94, 2.812, 12.062], [-16.067, 4.388, 12.069], [-9.97, 2.831, 12.053], [-8.04, 4.418, 12.09], [-20.046, 4.152, 12.256], [-2.299, 1.945, 13.982], [-4.0, 5.08, 14.276], [-16.974, 2.053, 14.284], [-9.367, 5.222, 14.253], [-11.948, 5.078, 14.287], [-14.299, 2.026, 14.312], [-6.556, 5.229, 14.321], [-6.256, 2.299, 14.471], [-9.758, 2.234, 14.483], [-16.454, 4.969, 14.514], [-0.192, 0.723, 14.621], [-0.405, 3.72, 14.773], [-7.991, 3.642, 15.981], [-2.919, 3.491, 16.048], [-7.984, 0.884, 16.005], [-18.085, 0.652, 16.088], [-18.127, 3.573, 16.09], [-12.943, 0.869, 16.065], [-2.815, 0.711, 16.123], [-13.159, 3.684, 16.085], [-15.588, 2.109, 16.738], [-5.362, 4.947, 16.76], [-10.444, 4.932, 16.782], [-15.441, 4.924, 16.869], [-10.623, 2.108, 16.852], [-5.445, 2.16, 16.87], [-0.551, 5.074, 16.954], [-0.394, 2.203, 16.999], [-16.778, 3.542, 17.686], [-6.73, 3.62, 17.65], [-14.263, 0.774, 17.666], [-4.201, 0.719, 17.696], [-9.262, 0.752, 17.659], [-11.823, 3.613, 17.66], [-1.764, 3.576, 17.771], [-19.25, 0.736, 17.816], [-7.996, 2.2, 18.567], [-7.98, 5.04, 18.572], [-17.998, 2.152, 18.656], [-17.994, 4.987, 18.648], [-2.996, 2.151, 18.657], [-13.005, 5.053, 18.636], [-2.978, 4.998, 18.673], [-13.046, 2.203, 18.641], [-5.481, 3.576, 19.381], [-10.511, 3.606, 19.368], [-15.498, 3.572, 19.404], [-0.47, 3.569, 19.491], [-5.503, 0.737, 19.399], [-10.514, 0.752, 19.38], [-15.519, 0.738, 19.398], [-0.473, 0.731, 19.499], [-6.746, 2.173, 20.295], [-11.748, 2.182, 20.313], [-16.741, 2.156, 20.356], [-1.738, 2.156, 20.377], [-4.263, 4.996, 20.35], [-9.251, 5.013, 20.289], [-14.273, 5.011, 20.334], [-19.261, 4.985, 20.367], [-2.992, 0.731, 21.252], [-7.993, 0.747, 21.204], [-12.995, 0.75, 21.228], [-18.001, 0.731, 21.26], [-3.0, 3.576, 21.261], [-8.004, 3.589, 21.202], [-13.01, 3.59, 21.232], [-18.008, 3.567, 21.257], [-5.505, 5.02, 22.043], [-10.501, 5.024, 22.012], [-15.505, 5.01, 22.052], [-0.462, 5.002, 22.076], [-5.505, 2.173, 22.03], [-10.494, 2.189, 22.016], [-15.504, 2.175, 22.059], [-0.468, 2.167, 22.073], [-4.254, 0.756, 22.954], [-9.249, 0.763, 22.918], [-14.253, 0.752, 22.949], [-19.271, 0.749, 22.961], [-6.753, 3.592, 22.929], [-11.748, 3.602, 22.93], [-16.754, 3.587, 22.966], [-1.734, 3.589, 22.96], [-3.0, 2.178, 23.849], [-7.994, 2.18, 23.83], [-13.006, 2.184, 23.834], [-18.011, 2.166, 23.854], [-2.992, 5.013, 23.851], [-7.994, 5.026, 23.823], [-13.0, 5.019, 23.847], [-18.008, 5.01, 23.856], [-5.491, 3.589, 24.65], [-10.485, 3.593, 24.63], [-15.502, 3.572, 24.679], [-0.466, 3.569, 24.66], [-5.507, 0.747, 24.662], [-10.509, 0.757, 24.626], [-15.511, 0.738, 24.665], [-0.476, 0.733, 24.662], [-6.748, 2.181, 25.56], [-11.764, 2.18, 25.536], [-16.771, 2.149, 25.578], [-1.75, 2.155, 25.543], [-4.243, 5.004, 25.572], [-9.231, 5.026, 25.531], [-14.255, 5.006, 25.568], [-19.262, 4.99, 25.547], [-2.982, 0.736, 26.484], [-7.996, 0.769, 26.477], [-12.999, 0.752, 26.476], [-18.017, 0.721, 26.488], [-2.987, 3.576, 26.472], [-8.0, 3.598, 26.468], [-13.0, 3.596, 26.471], [-18.026, 3.567, 26.483]]}, "structure_relaxed_in_r2scan": {"lattice_angstrom": [[0.0, 5.676, 0.0], [-20.067, 0.0, 0.0], [4.531, 0.061, 43.819]], "species": ["Mo", "Mo", "Mo", "Mo", "Mo", "Mo", "Mo", "Mo", "C", "C", "C", "C", "C", "C", "C", "C", "Mo", "Mo", "Mo", "Mo", "Mo", "Mo", "Mo", "Mo", "Mo", "Mo", "Mo", "Mo", "Mo", "Mo", "Mo", "Mo", "Ge", "Ge", "Ge", "Ge", "Ge", "Ge", "Ge", "Ge", "Ge", "Ge", "Ge", "Ge", "Ge", "Ge", "Ge", "Ge", "Ge", "Ge", "Ge", "Ge", "Ge", "Ge", "Ge", "Ge", "Ge", "Ge", "Ge", "Ge", "Ge", "Ge", "Ge", "Ge", "Ge", "Ge", "Ge", "Ge", "Ge", "Ge", "Ge", "Ge", "Ge", "Ge", "Ge", "Ge", "Ge", "Ge", "Ge", "Ge", "Ge", "Ge", "Ge", "Ge", "Ge", "Ge", "Ge", "Ge", "Ge", "Ge", "Ge", "Ge", "Ge", "Ge", "Ge", "Ge", "Ge", "Ge", "Ge", "Ge", "Ge", "Ge", "Ge", "Ge", "Ge", "Ge", "Ge", "Ge", "Ge", "Ge", "Ge", "Ge", "Ge", "Ge", "Ge", "Ge", "Ge", "Ge", "Ge", "Ge", "Ge", "Ge", "Ge", "Ge", "Ge", "Ge", "Ge", "Ge", "Ge", "Ge", "Ge", "Ge", "Ge", "Ge", "Ge", "Ge", "Ge", "Ge", "Ge", "Ge", "Ge", "Ge", "Ge", "Ge", "Ge", "Ge", "Ge", "Ge", "Ge", "Ge", "Ge", "Ge", "Ge", "Ge", "Ge", "Ge", "Ge", "Ge", "Ge", "Ge", "Ge", "Ge", "Ge", "Ge", "Ge", "Ge", "Ge", "Ge", "Ge", "Ge", "Ge", "Ge", "Ge", "Ge", "Ge", "Ge", "Mo", "Mo", "Mo", "Mo", "Mo", "Mo", "Mo", "Mo", "Mo", "Mo", "Mo", "Mo", "Mo", "Mo", "Mo", "Mo", "C", "C", "C", "C", "C", "C", "C", "C", "Mo", "Mo", "Mo", "Mo", "Mo", "Mo", "Mo", "Mo", "Mo", "Mo", "Mo", "Mo", "Mo", "Mo", "Mo", "Mo", "C", "C", "C", "C", "C", "C", "C", "C", "Mo", "Mo", "Mo", "Mo", "Mo", "Mo", "Mo", "Mo", "Mo", "Mo", "Mo", "Mo", "Mo", "Mo", "Mo", "Mo", "C", "C", "C", "C", "C", "C", "C", "C", "Mo", "Mo", "Mo", "Mo", "Mo", "Mo", "Mo", "Mo", "Mo", "Mo", "Mo", "Mo", "Mo", "Mo", "Mo", "Mo", "C", "C", "C", "C", "C", "C", "C", "C", "Mo", "Mo", "Mo", "Mo", "Mo", "Mo", "Mo", "Mo"], "cartesian_positions_angstrom": [[-14.987, 2.189, -16.64], [-4.976, 2.09, -16.625], [-15.058, 5.024, -16.644], [-5.021, 4.927, -16.63], [-9.995, 2.154, -16.562], [-20.018, 2.142, -16.546], [-10.046, 5.002, -16.562], [0.018, 4.972, -16.544], [-16.256, 3.574, -15.677], [-13.775, 0.734, -15.695], [-6.231, 3.481, -15.667], [-1.268, 3.567, -15.626], [-3.745, 0.645, -15.683], [-11.288, 3.513, -15.654], [-8.748, 0.713, -15.627], [-18.781, 0.696, -15.627], [-7.464, 4.922, -14.841], [-17.46, 2.094, -14.848], [-2.587, 2.145, -14.841], [-12.648, 4.874, -14.873], [-2.453, 5.01, -14.684], [-12.444, 2.029, -14.726], [-17.53, 4.951, -14.766], [-7.462, 2.081, -14.741], [-5.111, 0.599, -14.131], [-15.126, 0.796, -14.133], [-4.87, 3.448, -14.101], [-14.916, 3.627, -14.105], [-20.044, 3.45, -14.0], [-10.02, 3.639, -14.012], [0.053, 0.704, -13.957], [-9.994, 0.716, -13.971], [-8.305, 5.016, -12.424], [-18.285, 2.09, -12.431], [-11.79, 5.008, -12.479], [-1.7, 2.092, -12.447], [-8.594, 2.287, -12.296], [-18.611, 4.809, -12.302], [-1.289, 4.778, -12.193], [-14.019, 2.124, -12.282], [-4.016, 4.96, -12.27], [-15.991, 4.887, -12.271], [-5.95, 2.182, -12.271], [-11.343, 2.328, -12.209], [-10.08, 1.481, -10.044], [-20.128, 5.618, -10.03], [-1.995, 1.482, -10.008], [-8.09, -0.011, -10.025], [-12.02, 5.616, -10.026], [-18.128, 1.423, -10.032], [-16.089, 0.036, -9.976], [-14.027, 1.362, -9.971], [-3.998, 0.056, -9.966], [-6.061, 1.386, -9.972], [-8.053, 4.236, -8.024], [-18.083, 2.853, -8.028], [-14.055, 2.839, -8.019], [-12.045, 4.222, -8.014], [-2.013, 2.878, -8.005], [-4.024, 4.256, -8.015], [-16.07, 4.244, -8.02], [-6.038, 2.852, -8.018], [-10.05, 2.829, -8.009], [-0.014, 4.261, -8.003], [-14.047, 1.419, -6.02], [-10.033, 1.419, -6.02], [-6.02, 1.419, -6.02], [-2.007, 1.419, -6.02], [-18.06, 1.419, -6.02], [-12.04, 0.0, -6.02], [-8.027, 0.0, -6.02], [-4.013, 0.0, -6.02], [0.0, 0.0, -6.02], [-16.053, 0.0, -6.02], [-12.04, 4.257, -4.013], [-8.027, 4.257, -4.013], [-4.013, 4.257, -4.013], [0.0, 4.257, -4.013], [-16.053, 4.257, -4.013], [-10.033, 2.838, -4.013], [-6.02, 2.838, -4.013], [-2.007, 2.838, -4.013], [-18.06, 2.838, -4.013], [-14.047, 2.838, -4.013], [-10.033, 1.419, -2.007], [-6.02, 1.419, -2.007], [-2.007, 1.419, -2.007], [-18.06, 1.419, -2.007], [-14.047, 1.419, -2.007], [-8.027, 0.0, -2.007], [-4.013, 0.0, -2.007], [0.0, 0.0, -2.007], [-16.053, 0.0, -2.007], [-12.04, 0.0, -2.007], [-8.027, 4.257, 0.0], [-4.013, 4.257, 0.0], [0.0, 4.257, 0.0], [-16.053, 4.257, 0.0], [-12.04, 4.257, 0.0], [-6.02, 2.838, 0.0], [-2.007, 2.838, 0.0], [-18.06, 2.838, 0.0], [-14.047, 2.838, 0.0], [-10.033, 2.838, 0.0], [-6.02, 1.419, 2.007], [-2.007, 1.419, 2.007], [-18.06, 1.419, 2.007], [-14.047, 1.419, 2.007], [-10.033, 1.419, 2.007], [-4.013, 0.0, 2.007], [0.0, 0.0, 2.007], [-16.053, 0.0, 2.007], [-12.04, 0.0, 2.007], [-8.027, 0.0, 2.007], [-4.013, 4.257, 4.013], [0.0, 4.257, 4.013], [-16.053, 4.257, 4.013], [-12.04, 4.257, 4.013], [-8.027, 4.257, 4.013], [-2.007, 2.838, 4.013], [-18.06, 2.838, 4.013], [-14.047, 2.838, 4.013], [-10.033, 2.838, 4.013], [-6.02, 2.838, 4.013], [-2.007, 1.419, 6.02], [-18.06, 1.419, 6.02], [-14.047, 1.419, 6.02], [-10.033, 1.419, 6.02], [-6.02, 1.419, 6.02], [0.0, 0.0, 6.02], [-16.053, 0.0, 6.02], [-12.04, 0.0, 6.02], [-8.027, 0.0, 6.02], [-4.013, 0.0, 6.02], [-1.996, 2.837, 8.007], [-4.036, 4.226, 8.011], [-8.043, 4.25, 8.016], [-18.078, 2.842, 8.03], [-14.045, 2.848, 8.024], [-6.048, 2.832, 8.026], [-12.056, 4.274, 8.034], [-16.059, 4.256, 8.045], [-10.058, 2.845, 8.04], [-20.064, 4.272, 8.076], [-2.024, 1.312, 9.922], [-4.08, 0.015, 9.974], [-8.06, 5.68, 10.001], [-16.053, 0.073, 10.01], [-18.071, 1.425, 10.036], [-6.071, 1.43, 10.043], [-14.055, 1.461, 10.047], [-10.058, 1.385, 10.029], [-12.069, 0.004, 10.053], [-20.048, 5.625, 10.175], [-2.108, 2.825, 11.774], [-4.062, 4.286, 11.956], [-12.023, 4.195, 12.013], [-6.107, 2.895, 12.042], [-14.114, 2.925, 12.029], [-17.906, 2.822, 12.037], [-16.062, 4.424, 12.048], [-10.018, 2.783, 12.038], [-8.12, 4.357, 12.043], [-20.078, 4.054, 12.2], [-2.384, 1.976, 14.003], [-3.959, 5.098, 14.291], [-17.01, 2.104, 14.26], [-9.307, 5.222, 14.206], [-11.993, 5.052, 14.29], [-14.222, 2.094, 14.318], [-6.54, 5.192, 14.335], [-6.297, 2.252, 14.432], [-9.766, 2.232, 14.498], [-16.502, 4.985, 14.483], [-0.163, 0.84, 14.587], [-0.441, 3.83, 14.694], [-7.955, 3.636, 15.992], [-2.908, 3.512, 16.07], [-7.988, 0.863, 16.026], [-18.085, 0.695, 16.09], [-18.09, 3.607, 16.101], [-12.948, 0.876, 16.078], [-2.798, 0.718, 16.124], [-13.127, 3.693, 16.118], [-15.611, 2.094, 16.708], [-5.338, 4.934, 16.75], [-10.429, 4.935, 16.718], [-15.418, 4.924, 16.867], [-10.64, 2.093, 16.877], [-5.434, 2.136, 16.83], [-0.51, 5.084, 16.923], [-0.347, 2.261, 16.928], [-16.767, 3.568, 17.684], [-6.697, 3.618, 17.636], [-14.268, 0.799, 17.664], [-4.192, 0.726, 17.687], [-9.266, 0.737, 17.66], [-11.77, 3.644, 17.675], [-1.724, 3.587, 17.749], [-19.261, 0.766, 17.79], [-8.0, 2.223, 18.559], [-7.962, 5.051, 18.574], [-17.983, 2.173, 18.64], [-17.981, 5.035, 18.676], [-2.988, 2.165, 18.651], [-12.986, 5.083, 18.638], [-2.942, 5.014, 18.652], [-13.044, 2.243, 18.634], [-5.458, 3.554, 19.377], [-10.517, 3.602, 19.387], [-15.499, 3.587, 19.405], [-0.446, 3.549, 19.456], [-5.479, 0.713, 19.406], [-10.496, 0.756, 19.403], [-15.493, 0.754, 19.398], [-0.473, 0.713, 19.462], [-6.741, 2.16, 20.26], [-11.753, 2.179, 20.294], [-16.724, 2.168, 20.336], [-1.721, 2.156, 20.347], [-4.235, 4.985, 20.321], [-9.231, 5.006, 20.267], [-14.254, 5.016, 20.309], [-19.253, 4.987, 20.341], [-2.972, 0.73, 21.246], [-7.975, 0.74, 21.206], [-12.991, 0.757, 21.232], [-17.981, 0.731, 21.251], [-2.99, 3.568, 21.252], [-7.986, 3.579, 21.19], [-13.007, 3.595, 21.234], [-18.005, 3.565, 21.256], [-5.489, 5.018, 22.024], [-10.49, 5.015, 21.988], [-15.506, 5.017, 22.03], [-0.456, 5.005, 22.046], [-5.485, 2.161, 21.998], [-10.492, 2.18, 22.004], [-15.486, 2.186, 22.042], [-0.458, 2.171, 22.048], [-4.233, 0.749, 22.938], [-9.242, 0.757, 22.897], [-14.244, 0.752, 22.938], [-19.261, 0.754, 22.939], [-6.736, 3.583, 22.905], [-11.738, 3.6, 22.914], [-16.753, 3.59, 22.953], [-1.721, 3.592, 22.944], [-2.994, 2.182, 23.834], [-7.986, 2.172, 23.813], [-12.994, 2.182, 23.823], [-18.011, 2.171, 23.863], [-2.973, 5.008, 23.852], [-7.988, 5.014, 23.8], [-12.996, 5.01, 23.835], [-17.993, 5.031, 23.843], [-5.478, 3.581, 24.61], [-10.463, 3.579, 24.593], [-15.493, 3.581, 24.645], [-0.453, 3.556, 24.636], [-5.491, 0.737, 24.636], [-10.513, 0.745, 24.582], [-15.507, 0.747, 24.631], [-0.471, 0.719, 24.623], [-6.73, 2.176, 25.546], [-11.742, 2.17, 25.53], [-16.747, 2.166, 25.577], [-1.738, 2.139, 25.526], [-4.243, 4.996, 25.573], [-9.234, 5.012, 25.514], [-14.255, 5.015, 25.563], [-19.256, 4.984, 25.529], [-2.953, 0.707, 26.465], [-7.99, 0.748, 26.422], [-12.993, 0.749, 26.446], [-17.988, 0.699, 26.447], [-2.985, 3.549, 26.433], [-7.992, 3.584, 26.428], [-12.994, 3.582, 26.43], [-18.024, 3.556, 26.466]]}}], "notes_on_the_results": {"notes": ["the search could add or remove atoms at the chemical potentials given, as if from a reservoir, and the interface energy includes what that gained; had the two crystals been their only source, with pure elements left over, the same cells would give 1.70 J/m², or less if those elements reacted in turn"]}, "run_times": ["structure search with the learned potential PET-MAD, 6 runs (204 to 280 atoms): 984 to 2,016 s each on 16 vCPUs (AMD EPYC).", "r²SCAN relaxation in our DFT code, 2 runs (216 to 280 atoms): 456 to 753 s each on 60 vCPUs (AMD EPYC).", "r²SCAN single point in our DFT code (216 atoms): 781 s on 60 vCPUs (AMD EPYC).", "r²SCAN single point in our DFT code (280 atoms): 899 s on 60 vCPUs (Intel Xeon)."]}